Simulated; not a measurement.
{"formula": "Ti2NiAl3", "space_group": "P6_3/mmc", "property": "electric field gradients and quadrupole couplings", "method": {"name": "r²SCAN", "program": "our DFT code", "known_error": "In our tests on 74 crystals, none a known magnet or with a U, 83 quadrupole couplings lay typically 10% from the measured ones, but small ones can be far off, and in four salts with nearly degenerate d orbitals Fe's Mössbauer splittings were mostly 1.6 to 3 times too large."}, "notes": ["The gradients are for atoms at rest. Vzz is the tensor's principal value of largest size. A coupling is the size of eQVzz/h, for the isotope's tabulated quadrupole moment Q (Stone, IAEA, INDC(NDS)-0833, 2021).", "The gradient at Ni is less sure than the known error says. In our repeats of gradients over 0.3 × 10²¹ V/m² that passed our other checks, our DFT code's and VASP's sizes differed by over a quarter at 17 of 48 sites of Ni and 12 of 44 of Ir, against 4% of all others.", "The gradients are those of the magnetic state, whose order, uneven filling of the orbitals or slight distortion can give a site a gradient or an asymmetry that the structure's symmetry forbids. Where it makes a site's atoms differ, the largest is given. An NQR line leaves out the hyperfine field of that order, which would split it.", "The remaining notes are on the crystal's structure and ground state.", "r²SCAN can give a metal moments that are too large, or that the real one lacks, and can choose the wrong order."], "caution": "Some of these results are doubtful; see the notes after them.", "values": {"sites": {"Ti": {"Vzz_1e21_V_per_m2": -0.94, "asymmetry": 0.0, "isotope": "49Ti", "quadrupole_coupling_size_MHz": 5.62, "highest_NQR_line_MHz": 1.2}, "Ni": {"Vzz_1e21_V_per_m2": 1.1, "asymmetry": 0.0, "isotope": "61Ni", "quadrupole_coupling_size_MHz": 4.3, "highest_NQR_line_MHz": 2.15}, "Al": {"Vzz_1e21_V_per_m2": -0.94, "asymmetry": 0.44, "Vzz_axis": "along c", "isotope": "27Al", "quadrupole_coupling_size_MHz": 3.35, "highest_NQR_line_MHz": 0.97}}}, "structure": {"cell": {"a": 5.121, "c": 7.831}, "sites": [["Ti", "4f", "1/3", "2/3", 0.0658], ["Ni", "2a", 0, 0, 0], ["Al", "6h", 0.8325, 0.665, 0.25]], "relaxed_in": "r²SCAN", "starting_structure": "a calculated one from the Materials Project"}, "ground_state": {"method": "r²SCAN", "program": "our DFT code", "energy_above_hull_meV_per_atom": 0, "magnetic_order": "ferromagnetic"}, "notes_on_the_results": {"notes": ["By Löwdin's projections, Al's p orbital along the axis of Vzz holds 1.00 electrons, and the two across it 0.81 each on average. These counts move charge from anions to cations, so they compare only between sites with like neighbours, and to about 0.03 electron. In our tests an imbalance of under 0.2 electron followed the gradient poorly.", "At Ti and Ni, a coarser mesh of k-points may change the gradient by up to a quarter, or by 0.04 × 10²¹ V/m² where it is small."]}, "run_times": {"this_property": ["Our DFT code, r²SCAN single point with electric field gradients, 2 runs (12 atoms, spin-polarised): 16 s (700 k-points) and 22 s (1,176 k-points) on 16 vCPUs (AMD EPYC).", "Our DFT code, r²SCAN single point (12 atoms, 1,008 k-points, spin-polarised): 26 s on 16 vCPUs (AMD EPYC).", "Together these used 17 vCPU-minutes."]}}